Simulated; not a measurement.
{"formula": "Na3U2VS6", "space_group": "C2/m", "property": "relaxed structure and formation energy", "method": {"name": "r²SCAN", "program": "dft", "known_error": "On compounds of Pa to Cm in our tests, with or without rVV10, it missed over 50 measured formation enthalpies by 0.07 to 0.08 eV per atom and 147 volumes by 2.2% on average. Its competing phases and elements may have used any of our builds. Put on one zero, their energies agreed within 0.13 meV per atom in nine of ten, but about one magnetic run in fifty ended in another state."}, "notes": ["A learned potential took the relaxation's first steps, and DFT finished it. No distortion of lower symmetry was looked for, except any that an order of spins or orbitals brings, so the crystal may be unstable against one.", "The values with spin–orbit coupling rest on a further run, with no atom moved and the spins started along c. All the others leave it out. With Pa to Cm we haven't tested the coupling's effect on the formation energy against measurement, and it can differ much between functionals and between programs.", "The hull is built from a list of measured and predicted phases of these elements, in the same method. Most of those were relaxed by a learned potential and then loosely by DFT, which in a few left the potential's cell as it was.", "In our tests the cohesive energies of 22 transition metals missed by 0.4 eV per atom on average, and a compound carries its elements' errors in proportion.", "In our tests the cohesive energies of Th to Cm missed by up to 1 eV per atom.", "A label such as Na1 counts that element's sites, in the structure's order.", "The formation energy is relative to bcc Na, α-U, bcc V and orthorhombic S₈.", "Our list of phases has no other structure of this formula, so none was compared.", "A partly filled 5f shell has several states in r²SCAN, and a calculation can end in one that is up to 0.1 eV per atom above the lowest, with another gap and another ranking of the magnetic orders.", "The moments on uranium are the spins alone, without the orbital moment, which opposes the spin and is usually as large or larger. The real moments on uranium, and their order, may be quite different, or they may vanish.", "Uranium has no stable isotope, so this crystal is radioactive.", "r²SCAN can choose the wrong magnetic order, or give one to a crystal that really has none."], "caution": "Some of these results are doubtful; see the notes after them.", "values": {"formation_energy_eV_per_atom": -1.647, "energy_above_hull_meV_per_atom": 19, "cohesive_energy_eV_per_atom": 4.69, "band_gap_eV": 0.47, "gap_is_direct": false, "least_direct_gap_eV": 0.49, "density_g_per_cm3": 4.94, "volume_Å3_per_atom": 22.06, "magnetic_order": "antiferromagnetic", "kind_of_order_is_decided_in_this_method": true, "net_moment_μB_per_formula_unit": 0.0, "formation_energy_with_spin_orbit_eV_per_atom": -1.64, "band_gap_with_spin_orbit_eV": 0.45, "dimensions_of_bonding": 3, "is_polar": false, "nearest_neighbours_Å": {"V–S": 2.61, "U–S": 2.75, "Na–S": 2.86}, "neighbours": {"Na1": "6 S (4 at 2.86 and 2 at 2.99 Å) [NaS₆ octahedron, angles 82 to 98°]", "Na2": "6 S (2 at 2.86, 2 at 2.87 and 2 at 2.99 Å) [NaS₆ octahedron, angles 81 to 96°]", "U": "6 S (2 at 2.75, 2 at 2.76 and 2 at 2.77 Å) [US₆ octahedron, angles 84 to 94°]", "V": "6 S (2 at 2.61 and 4 at 2.63 Å) [VS₆ octahedron]", "S1": "1 V at 2.61 Å, 2 U at 2.76 Å and 3 Na (2 at 2.87 and 1 at 2.99 Å)", "S2": "1 V at 2.63 Å, 2 U at 2.75 and 2.77 Å and 3 Na (2 at 2.86 and 1 at 2.99 Å)"}, "shortest_distances_of_other_pairs_Å": {"U–V": 3.91, "Na–Na": 3.91, "U–U": 3.91}, "lowest_mixture_of_other_formulas": [{"formula": "Na2US3", "space_group": "C2/m", "share_of_atoms": 0.5, "formation_energy_eV_per_atom": -1.719, "structure_is_from": "the Materials Project"}, {"formula": "NaUS2", "space_group": "R-3m", "share_of_atoms": 0.333, "formation_energy_eV_per_atom": -1.759, "structure_is_from": "our own calculations"}, {"formula": "VS", "space_group": "P6_3/mmc", "share_of_atoms": 0.167, "formation_energy_eV_per_atom": -1.319, "structure_is_from": "the Materials Project"}], "energy_above_that_mixture_meV_per_atom": 19}, "structure": {"cell": {"a": 6.754, "b": 11.805, "c": 7.012, "beta": 108.72}, "sites": [["Na", "2a", 0, 0, 0], ["Na", "4g", 0, 0.3335, 0], ["U", "4h", 0, 0.1663, 0.5], ["V", "2d", 0, 0.5, 0.5], ["S", "4i", 0.259, 0, 0.7249], ["S", "8j", 0.2349, 0.3413, 0.7257]], "relaxed_in": "r²SCAN", "before_relaxation": {"source": "a calculated one from the Alexandria database", "space_group": "C2/m", "cell": {"a": 6.651, "b": 11.531, "c": 7.113, "beta": 108.23}, "sites": [["Na", "2a", 0, 0, 0], ["Na", "4g", 0, 0.3324, 0], ["U", "4h", 0, 0.1667, 0.5], ["V", "2d", 0, 0.5, 0.5], ["S", "4i", 0.2606, 0, 0.7217], ["S", "8j", 0.2315, 0.343, 0.7235]]}}, "notes_on_the_results": {"notes": ["Through its 6 S, each Na shares edges with 6 Na, 4 U and 2 V, and corners with 4 U and 2 V. Through its 6 S, U shares edges with 6 Na, 3 U and 3 V, and corners with 6 Na. Through its 6 S, V shares edges with 6 Na and 6 U, and corners with 6 Na.", "In its magnetic order, a distortion strains the crystal by up to 0.7% and shifts atoms by up to 0.02 Å, which is averaged out in the structure that is given. Before that averaging, U has 6 S at 2.73 to 2.80 Å; V has 6 S at 2.60 to 2.65 Å.", "Its gap is called direct or indirect in the zone of the magnetic cell, which is 4 times as large as the crystal's primitive cell and folds its bands. r²SCAN puts the filled 5f levels of uranium too high and the empty ones too low, so the real gap may be much wider than r²SCAN's.", "Spin–orbit coupling changes the gap by at most a third, and on average narrows the direct gaps by under a third of the least one, so the bands are taken not to be inverted by it. Its band edges weren't searched for again with spin–orbit coupling, so its gap with that may be too wide."]}, "run_times": {"relaxation_and_ground_state": ["The learned potential PET-OMat, first guess at the structure, which DFT may not use (12 atoms): 9 s on 4 vCPUs (AMD EPYC).", "r²SCAN single point, 2 runs (12 atoms): 17 s (135 k-points, light settings) and 41 s (36 k-points, spin-polarised) on 4 vCPUs (Intel Xeon).", "r²SCAN single point, 8 runs (spin-polarised): from 44 s (24 atoms, 90 k-points, light settings) to 13 min (48 atoms, 128 k-points) on 16 vCPUs (Intel Xeon), summing to 24 min.", "r²SCAN relaxation, with its SCF unconverged, 6 runs (spin-polarised): from 98 s (12 atoms, 100 k-points) to 1.7 h (48 atoms, 128 k-points) on 16 vCPUs, summing to 3.3 h.", "r²SCAN relaxation, 3 runs (spin-polarised): from 1.7 min (12 atoms, 160 k-points, 2 steps) to 22 min (24 atoms, 40 k-points, 8 steps) on 16 vCPUs (Intel Xeon), summing to 34 min.", "r²SCAN relaxation, 2 runs (spin-polarised): 22 min (24 atoms, 40 k-points, 6 steps) and 2.3 h (48 atoms, 24 k-points, 5 steps) on 32 vCPUs (Intel Xeon).", "r²SCAN single point, 16 runs (spin-polarised): from 14 s (12 atoms, 135 k-points, light settings) to 14 min (24 atoms, 80 k-points, light settings) on 16 vCPUs (Intel Xeon), summing to 47 min.", "r²SCAN relaxation, out of memory (48 atoms, 128 k-points, spin-polarised): 7 s on 32 vCPUs (Intel Xeon).", "r²SCAN single point with band energies, 3 runs (48 atoms, spin-polarised): from 2.2 min (18 k-points, bands at 14 k-points) to 12 min (128 k-points, bands at 93 k-points) on 16 vCPUs (Intel Xeon), summing to 22 min.", "r²SCAN+SOC single point with band energies (48 atoms, 18 k-points, bands at 14 k-points): 15 min on 16 vCPUs (Intel Xeon).", "Together these used 176 vCPU-hours."]}}